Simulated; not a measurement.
{"formula": "SrRuO3", "space_group": "Cmmm", "property": "magnetic ground state among collinear orders", "method": {"name": "r²SCAN", "program": "dft", "known_error": "On oxides and halides that come out as metals without a U in our tests, it told rightly whether a magnet has a net moment or is an antiferromagnet in 25 of 44, and gave moments to 32 of 38 that have no magnetic order. Its competing phases and elements may have used any of our builds. Put on one zero, their energies agreed within 0.13 meV per atom in nine of ten, but about one magnetic run in fifty ended in another state."}, "notes": ["The moments are spins alone, and a site's is that within a sphere whose radius is about 0.4 of its atom's shortest bond. That holds only a third to three quarters of a 4d or 5d ion's spin.", "A label such as O1 counts that element's sites, in the structure's order.", "Without a U, r²SCAN can turn an insulating oxide or halide with moments into a metal.", "r²SCAN can give a metal moments that are too large, or that the real one lacks, and can choose the wrong order."], "caution": "Some of these results are doubtful; see the notes after them.", "structure": {"cell": {"a": 5.561, "b": 11.157, "c": 3.88}, "sites": [["Sr", "4i", 0, 0.1479, 0], ["Ru", "4j", 0, 0.3881, 0.5], ["O", "4f", 0.25, 0.25, 0.5], ["O", "4h", 0.2266, 0, 0.5], ["O", "4i", 0, 0.3728, 0]], "relaxed_in": "r²SCAN", "starting_structure": "a calculated one from the Alexandria database"}, "values": {"magnetic_order": "antiferromagnetic", "kind_of_order_is_decided_in_this_method": true, "net_moment_μB_per_formula_unit": 0.0, "site_moments_μB": {"Ru": [0.57, -0.57], "O1": [0.03, -0.03], "O3": [0.2, -0.2]}, "list_of_orders": [{"order": "spins opposed in all of the Ru–Ru pairs at 2.47 Å, none at 3.87 Å and half at 4.17 Å", "energy_meV_per_magnetic_atom": -16.0}, {"order": "the ground state's order (spins opposed in all of the Ru–Ru pairs at 2.47 Å, none at 3.87 Å and none at 4.17 Å)", "energy_meV_per_magnetic_atom": -15.7}, {"order": "spins opposed in all of the Ru–Ru pairs at 2.47 Å, none at 3.87 Å and all at 4.17 Å", "energy_meV_per_magnetic_atom": -15.3}, {"order": "spins opposed in none of the Ru–Ru pairs at 2.47 Å, all at 3.87 Å and none at 4.17 Å (0.4 μB on Ru)", "energy_meV_per_magnetic_atom": -1.5}, {"order": "parallel spins (0.2 μB on Ru)", "energy_meV_per_magnetic_atom": 0}, {"order": "spins opposed in none of the Ru–Ru pairs at 2.47 Å, all at 3.87 Å and all at 4.17 Å (0.3 μB on Ru)", "energy_meV_per_magnetic_atom": 0.7}]}, "measured": ["Measured on SrRuO3 (orthorhombic): saturation moment per atom 0.28 μB (low temperature).", "Measured on SrRuO3 (Pnma): saturation moment per atom 0.32 μB."], "ground_state": {"method": "r²SCAN", "program": "dft", "energy_above_hull_meV_per_atom": 96}, "notes_on_the_results": {"notes": ["By their coarse meshes of k-points, the list's energies can be several meV off.", "The crystal lies 96 meV per atom above another structure of this formula, one from the Materials Project in space group Pnma.", "Spins are opposed in all of the Ru–Ru pairs at 2.50 Å. The spins form alternating (120) layers, 2.0 Å apart. The pairs that O bridges at over 140° are Ru–O–Ru at 3.88 Å (170°) and 4.15 Å (180°), all parallel.", "This is the lowest state found from 13 collinear starts. The list's distances and energies, per Ru, are from rougher runs with fewer k-points, on the structure relaxed from parallel spins. With the two compared states relaxed and with the full k-points, this state lies 16.8 meV per Ru below parallel spins. The order that is lowest in the list has no final run to set against this one, so the pattern of the opposed spins is in doubt. The list leaves out further states, from +2.3 up.", "The ground state leaves out spin–orbit coupling, which is strong on Ru, and can change or remove the moments, and with them the order and any gap."]}}